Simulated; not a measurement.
{"formula": "Mn2Ge", "space_group": "P6_3/mmc", "property": "surface energy and work function", "of": {"face": "(1 1 -2 0)", "termination": "Mn2Ge, with Mn2Ge at 2.15 Å beneath it as cut"}, "method": {"name": "r²SCAN on a slab", "program": "dft", "known_error": "In our r²SCAN tests on four faces of Fe and Ni, work functions were 0.25 to 1.0 eV too low, and Fe's mean surface energy matched measurement; other magnets' are untested."}, "notes": ["The slab was started in the crystal's magnetic order, and no other was tried at the face.", "The surface stress is rough: in our test on one face of a metal, it went from 0.8 to 1.9 N/m with the mesh and the thickness.", "The moments are sizes, for each element's outermost atoms, however deep those lie. Each is within a sphere whose radius is about 0.4 of its atom's shortest bond, so a change in that bond at the face changes the value by that alone.", "The cut breaks 29.8 Mn–Ge (2.49 to 2.82 Å) and 19.8 Mn–Mn (2.81 to 2.84 Å) bonds per nm², for the two new faces together.", "The slab is bare and stoichiometric. A learned potential (PET-OMat) chose its cut and starting positions, from which r²SCAN relaxed it. A reconstruction may have been missed, and no other thickness was tried.", "The remaining notes are on the crystal's structure and ground state.", "A real form can lie above another if it is made at high pressure or temperature. DFT can also misrank two forms, as r²SCAN puts rutile above anatase, and hcp Co above bcc.", "A non-collinear magnetic order, of which none was calculated, may be lower.", "r²SCAN can give a metal moments that are too large, or that the real one lacks, and can choose the wrong order.", "r²SCAN's large moments on Mn made several metals' volumes over 5% too large in our tests."], "caution": "The crystal's structure or ground state is in some doubt; see the notes after the results.", "structure": {"cell": {"a": 4.325, "c": 5.344}, "sites": [["Mn", "2a", 0, 0, 0], ["Mn", "2c", "1/3", "2/3", 0.25], ["Ge", "2d", "1/3", "2/3", 0.75]], "relaxed_in": "r²SCAN", "starting_structure": "a calculated one from the Materials Project", "slab": {"atoms": 36, "thickness_A": 12.9, "surface_cell": {"a": 5.34, "b": 7.54, "gamma": 90.0}}}, "values": {"surface_energy_J_per_m2": 1.09, "work_function_eV": 4.27, "tensile_surface_stress_averaged_over_directions_N_per_m": 2.1, "outer_atoms_move_out_from_slab_middle_A": {"Mn": {"least": -0.07, "greatest": 0.22}, "Ge": 0.18}, "moment_within_spheres_of_topmost_atoms_μB": {"Mn": 3.93}, "their_moment_within_spheres_in_the_crystal_μB": {"Mn": {"least": 3.31, "greatest": 3.69}}}, "ground_state": {"method": "r²SCAN", "program": "dft", "energy_above_hull_meV_per_atom": 29, "magnetic_order": "antiferromagnetic"}, "notes_on_the_results": {"notes": ["The remaining notes are on the crystal's structure and ground state.", "Another structure of this formula, one built by analogy with a form of Ni₂Ge, in space group Pnma, lies 15 meV per atom below the crystal.", "In its magnetic order, a distortion strains the crystal by up to 0.7% and shifts atoms by up to 0.04 Å, which is averaged out in the structure that is given."]}, "run_times": {"this_property": ["The learned potential PET-OMat, first guess at the structure, which DFT may not use (12 atoms): 9 s on 4 vCPUs (Intel Xeon).", "The learned potential PET-OMat, screening and relaxations of candidate slabs, 3 runs (at most 96 atoms): from 35 s (1 face) to 4.0 min (13 faces) on 16 vCPUs (Intel Xeon), summing to 5.8 min.", "r²SCAN relaxation in a fixed cell, 6 runs (spin-polarised, cell with vacuum): from 3.2 min (24 atoms, 45 k-points, 4 steps) to 28 min (48 atoms, 27 k-points, 7 steps) on 16 vCPUs (AMD EPYC), summing to 88 min.", "r²SCAN single point, 11 runs (spin-polarised): from 47 s (12 atoms, 1,408 k-points) to 25 min (48 atoms, 52 k-points, cell with vacuum) on 16 vCPUs, summing to 1.7 h.", "Together these used 52 vCPU-hours.", "These runs were for 6 cuts of its faces together."]}}